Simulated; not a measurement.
{"formula": "Cs2CeU2Se6", "space_group": "C2/m", "property": "magnetic ordering temperature, exchange couplings and magnons", "method": {"name": "r²SCAN linear response, with a classical Monte Carlo", "program": "The DFT code and UppASD 6.0.2", "known_error": "Our tests had too few crystals with such spins to give its error."}, "notes": ["These values belong to the calculated collinear order, which may well not be the real one, and another order would have others.", "Because of the f moments of Ce and U, none of the figures below is given as a value.", "The spins are turned slightly, with all the electrons free to relax, and the energy is mapped on E = −Σ J e·e over pairs of unit vectors, so a positive J favours parallel spins.", "The response is on a k-mesh of 40 points, with 232 empty bands and a smearing of 0.05 eV.", "The Curie–Weiss temperature is much rougher than an ordering temperature, and can have the wrong sign where couplings compete.", "The remaining notes are on the crystal's structure and ground state.", "r²SCAN leaves the 4f electron of trivalent Ce at the Fermi level, which can make an insulator a metal. A partly filled 4f shell has several states in r²SCAN, and a calculation can end in one that is up to 0.1 eV per atom above the lowest.", "A partly filled 5f shell has several states in r²SCAN, and a calculation can end in one that is up to 0.1 eV per atom above the lowest, with another gap and another ranking of the magnetic orders.", "The ground state's moments on uranium are the spins alone, without the orbital moments that spin–orbit coupling brings. The real moments on uranium, and their order, may be quite different, or they may vanish.", "r²SCAN puts the filled 5f levels of uranium too high and the empty ones too low, so the real gap may be much wider than r²SCAN's.", "r²SCAN+rVV10 can choose the wrong magnetic order, or give one to a crystal that really has none."], "caution": "Some of these results are doubtful; see the notes after them.", "structure": {"cell": {"a": 7.442, "b": 12.825, "c": 8.781, "beta": 106.1}, "sites": [["Cs", "4g", 0, 0.1644, 0], ["Ce", "2c", 0, 0, 0.5], ["U", "4h", 0, 0.3337, 0.5], ["Se", "4i", 0.2822, 0, 0.3151], ["Se", "8j", 0.2294, 0.1719, 0.6859]], "relaxed_in": "r²SCAN+rVV10", "starting_structure": "a calculated one from the Alexandria database"}, "values": {"curie_temperature_K": null}, "ground_state": {"method": "r²SCAN+rVV10", "program": "dft", "energy_above_hull_meV_per_atom": 5, "magnetic_order": "ferromagnetic", "kind_of_order_is_decided_in_this_method": false}, "notes_on_the_results": {"notes": ["In this calculation it is an insulator, with a gap of 0.12 eV. That is judged on a k-mesh, between whose points so narrow a gap may close. Its spins are Ce 1.03 and U 2.49 μB, with what they induce around them. Spin–orbit coupling is left out, and the functional describes the f moments of Ce and U badly, so what follows may be far from the truth.", "The chief couplings in meV, each with the first atom's number of such neighbours: U–U +41.4 (1 at 4.27 Å), +10.4 (2 at 4.30 Å); Ce–U +0.6 (6 at 4.29 Å).", "All of one atom's couplings add up to: Ce +3.35, U +64.7 meV. The model fades them out between 7 and 14 Å, and each sum is of the faded ones, though the chief couplings are given whole.", "In the model this order is stable against every small turn, so no spiral, canting or other order lies lower.", "In a classical Monte Carlo (UppASD) it orders at 64 K, against 245 K in mean field. In one direction its order has next to no stiffness, since its layers or chains are hardly coupled or since couplings cancel, and a lone layer or chain of such spins never quite orders. So the Monte Carlo's figure is only an estimate: the temperature at which the order spreads across the finite sample that was simulated, or across one of its layers. Whether and where the real crystal orders would depend on its anisotropy and on quantum fluctuations, which are left out. The Curie–Weiss temperature is +230 K for these classical spins.", "Magnons, by UppASD's linear spin-wave theory without anisotropy: their band is 103 meV wide, and the stiffness D of ħω = Dq² is 25 meV Å², the geometric mean of three principal values that run from 0.64 to 230. That is an exchange stiffness A of 0.15 pJ/m.", "With the same couplings, quantum spins that all had one S would have mean-field and Curie–Weiss temperatures (S + 1)/S times as large as these classical ones. But the model's moments differ in size, and if the real spins do too, no such factor holds.", "The remaining notes are on the crystal's structure and ground state.", "The magnetic order is undecided, since an order that lay near or below parallel spins in rougher runs has no final run on this structure."]}, "run_times": {"this_property": ["r²SCAN single point (22 atoms, 24 k-points, spin-polarised, light settings): 70 s on 16 vCPUs (Intel Xeon).", "r²SCAN single point with exchange couplings, with its SCF unconverged (22 atoms, 40 k-points, spin-polarised): 5.8 min on 32 vCPUs (Intel Xeon).", "r²SCAN single point with exchange couplings (22 atoms, 40 k-points, spin-polarised): 45 min on 32 vCPUs (Intel Xeon).", "UppASD, classical Heisenberg Monte Carlo temperature scan with the model's ground state and spin waves (6 spins and 270 couplings per cell, supercells of some thousands of spins): 83 s on 16 vCPUs (AMD EPYC).", "Together these used 28 vCPU-hours."]}}